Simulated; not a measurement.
{"formula": "Sc2ZrPd3", "space_group": "P4/mmm", "property": "relaxed structure and formation energy", "method": {"name": "r²SCAN", "program": "dft", "known_error": "On alloys and other crystals with few anions or none in our tests, it missed measured formation enthalpies by 0.05 eV per atom and volumes by 1.5% on average. Its competing phases and elements may have used any of our builds. Put on one zero, their energies agreed within 0.13 meV per atom in nine of ten, but about one magnetic run in fifty ended in another state."}, "notes": ["A learned potential took the relaxation's first steps, and DFT finished it. No distortion of lower symmetry was looked for, except any that an order of spins or orbitals brings, so the crystal may be unstable against one.", "The hull is built from a list of measured and predicted phases of these elements, in the same method. Most of those were relaxed by a learned potential and then loosely by DFT, which in a few left the potential's cell as it was.", "In our tests the cohesive energies of 22 transition metals missed by 0.4 eV per atom on average, and a compound carries its elements' errors in proportion.", "The states at the Fermi level are averaged over about 0.1 eV.", "A label such as Pd1 counts that element's sites, in the structure's order.", "The formation energy is relative to hcp Sc (ferromagnetic in r²SCAN, unlike the real metal; the moments lower that metal by about 40 meV per Sc atom), ω-Zr (lower in r²SCAN than its usual form) and fcc Pd (ferromagnetic in r²SCAN, unlike the real metal; the moments lower that metal by about 10 meV per Pd atom).", "Our list of phases has no other structure of this formula, so none was compared."], "caution": "Some of these results are doubtful; see the notes after them.", "structure": {"cell": {"a": 3.255, "c": 10.229}, "sites": [["Sc", "2g", 0, 0, 0.3368], ["Zr", "1a", 0, 0, 0], ["Pd", "1d", 0.5, 0.5, 0.5], ["Pd", "2h", 0.5, 0.5, 0.1804]], "relaxed_in": "r²SCAN", "before_relaxation": {"source": "a calculated one from the Alexandria database", "space_group": "P4/mmm", "cell": {"a": 3.223, "c": 10.564}, "sites": [["Sc", "2g", 0, 0, 0.3371], ["Zr", "1a", 0, 0, 0], ["Pd", "1d", 0.5, 0.5, 0.5], ["Pd", "2h", 0.5, 0.5, 0.1806]]}}, "values": {"formation_energy_eV_per_atom": -0.796, "energy_above_hull_meV_per_atom": 36, "cohesive_energy_eV_per_atom": 5.14, "band_gap_eV": 0.0, "states_at_fermi_level_per_eV_per_atom": 0.68, "unenhanced_sommerfeld_coefficient_mJ_per_K2_per_mol_of_atoms": 1.61, "density_g_per_cm3": 7.67, "volume_Å3_per_atom": 18.06, "magnetic_order": "antiferromagnetic", "kind_of_order_is_decided_in_this_method": false, "net_moment_μB_per_formula_unit": 0.0, "dimensions_of_bonding": 3, "is_polar": false, "nearest_neighbours_Å": {"Sc–Pd": 2.8, "Zr–Pd": 2.95}, "neighbours": {"Sc": "8 Pd (4 at 2.80 and 4 at 2.84 Å), 5 Sc (4 at 3.25 and 1 at 3.34 Å) and 1 Zr at 3.44 Å", "Zr": "8 Pd at 2.95 Å, 4 Zr at 3.25 Å and 2 Sc at 3.44 Å", "Pd1": "8 Sc at 2.84 Å and 6 Pd (4 at 3.25 and 2 at 3.27 Å)", "Pd2": "4 Sc at 2.80 Å, 4 Zr at 2.95 Å and 5 Pd (4 at 3.25 and 1 at 3.27 Å)"}, "lowest_mixture_of_other_formulas": [{"formula": "ScPd", "space_group": "Pm-3m", "share_of_atoms": 0.667, "formation_energy_eV_per_atom": -0.908, "structure_is_from": "the Materials Project"}, {"formula": "ZrPd", "space_group": "Cmcm", "share_of_atoms": 0.333, "formation_energy_eV_per_atom": -0.68, "structure_is_from": "the Materials Project"}], "energy_above_that_mixture_meV_per_atom": 36}, "notes_on_the_results": {"notes": ["The magnetic order is undecided, since the lowest states are too close to rank with confidence. DFT often gives a metal weak moments that the real one lacks, so this one's may not be real."]}, "run_times": {"relaxation_and_ground_state": ["The learned potential PET-MAD, first guess at the structure, which DFT may not use (6 atoms): 12 s on 4 vCPUs (AMD EPYC).", "r²SCAN single point, 10 runs: from 7 s (6 atoms, 288 k-points, light settings) to 42 s (12 atoms, 144 k-points, spin-polarised, light settings) on 4 vCPUs (Intel Xeon), summing to 3.5 min.", "r²SCAN single point, 4 runs (spin-polarised): from 11 s (24 atoms, 121 k-points, light settings) to 66 s (24 atoms, 242 k-points) on 16 vCPUs, summing to 2.2 min.", "r²SCAN relaxation (6 atoms, 384 k-points, spin-polarised, 6 steps): 19 s on 16 vCPUs (Intel Xeon).", "r²SCAN single point, 2 runs (12 atoms, 144 k-points, spin-polarised, light settings): 33 to 38 s each on 4 vCPUs (Intel Xeon).", "r²SCAN single point with band energies (12 atoms, 484 k-points, bands at 126 k-points, spin-polarised): 33 s on 16 vCPUs (Intel Xeon).", "Together these used 69 vCPU-minutes."]}}